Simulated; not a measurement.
{"formula": "Ag3Bi3ZrSe8", "space_group": "R-3m", "property": "refractive index and optical absorption", "method": {"name": "r²SCAN+rVV10 by independent particles, moved to HSE06's gap, without excitons, local fields, phonons or spin–orbit coupling", "program": "dft", "known_error": "In our tests on 54 crystals with direct gaps over 1.2 eV, it missed the refractive index measured below the gap by 3% on average, while Abbe numbers were about a quarter too high, and absorption near the edge was often only half the measured."}, "notes": ["If p, d or f levels of Bi form a band edge, spin–orbit coupling mixes them, which can brighten a weak or forbidden transition, though not one that parity forbids, and can shrink the spread between polarisations.", "The onsets share the error of HSE06's gap. In our tests on 56 compounds of Tl, Pb or Bi, HSE06 without spin–orbit coupling missed the measured gap by 0.5 eV on average, and was usually too wide.", "Coordinates of k are in the reciprocal axes of the conventional cell.", "The remaining notes are on the crystal's structure and ground state.", "r²SCAN+rVV10 puts Cu's and Ag's filled d levels too high, so such a compound's gap is typically 0.6 to 1.1 eV too narrow, and can close.", "With spin–orbit coupling a gap in r²SCAN+rVV10 is usually too narrow, so it needn't be nearer the real one than the gap without."], "caution": "Some of these results are doubtful; see the notes after them.", "values": {"refractive_index_at_long_wavelengths": 3.9, "electronic_permittivity": 15.2, "refractive_index_at_589_nm": 5.74, "refractive_index_at_589_nm_by_polarisation": {"across c": 6.14, "along c": 4.93}, "birefringence_at_long_wavelengths": 0.443, "birefringence_at_589_nm": 1.217, "abbe_number": null, "onset_of_direct_absorption_at_1_per_μm_eV": 1.66, "onset_above_band_gap_eV": 0.71, "onset_of_direct_absorption_at_10_per_μm_eV": 1.83, "direct_absorption_at_589_nm_per_μm": 30, "efficiency_of_an_ideal_solar_cell_0.5_μm_thick_by_direct_absorption_percent": 14.3}, "structure": {"cell": {"a": 8.234, "c": 19.555}, "sites": [["Ag", "9d", 0.5, 0, 0.5], ["Bi", "9e", 0.5, 0, 0], ["Zr", "3a", 0, 0, 0], ["Se", "6c", 0, 0, 0.2441], ["Se", "18h", 0.156, 0.844, 0.0812]], "relaxed_in": "r²SCAN+rVV10", "starting_structure": "a calculated one from the Alexandria database"}, "ground_state": {"method": "r²SCAN+rVV10", "program": "dft", "energy_above_hull_meV_per_atom": 25, "magnetic_order": "none"}, "notes_on_the_results": {"notes": ["Every transition is moved up by 0.42 eV, which makes the least direct gap 1.59 eV, as in HSE06. The band gap in HSE06 is 0.95 eV, and without phonons nothing is absorbed between the two.", "The transition across r²SCAN+rVV10's least direct gap, at the zone-boundary point k = (0, 0.5, 1), is weak: its Kane energy 2|p|²/m is 0.55 eV, as a mean over polarisations (0.82 across c and 0.00 along c). The first transition at that point whose mean Kane energy is 1 eV or more lies 0.09 eV higher.", "Some polarisation reaches 1 per μm at 1.64 eV, and at 1.98 eV all of them do, a spread of 0.34 eV. By axis, it is first reached at 1.64 eV across c and 1.98 eV along c.", "Up to 9 eV, the mean ε₂, smoothed by 0.1 eV, has a peak of 30 at 3.1 eV.", "Light of 589 nm lies above the direct gap, so the index there is the real part of a complex one, which we haven't tested and which can change fast with the wavelength. The mean index rises by 0.0197 from 656 to 486 nm, for an Abbe number of 240.8, which doesn't count, since the crystal absorbs at or near those wavelengths.", "Sunlight (AM1.5G) offers 51.1 mA/cm² above the band gap of 0.95 eV, of which a film 500 nm thick on a mirror, with no reflection at its front, absorbs 24.3 by direct transitions. With only the radiative loss of a perfect absorber with that gap, a film's efficiency would be 14.3%. With so indirect a gap a real film also absorbs with a phonon's help, as silicon does, and could be far more efficient.", "Spin–orbit coupling, which is left out, narrows the least direct gap by 0.48 eV, and may move the onsets by as much. A solar cell's efficiency could be far from this one."]}, "run_times": {"this_property": ["HSE06 single point with band energies (15 atoms, 50 k-points, bands at 3 k-points): 53 s on 16 vCPUs (AMD EPYC).", "HSE06 single point (15 atoms, 50 k-points): 33 s on 16 vCPUs (AMD EPYC).", "r²SCAN+rVV10 single point with independent-particle optics (15 atoms, 108 k-points, 196 bands, k·p interpolation between the k-points): 87 s on 4 vCPUs (AMD EPYC).", "r²SCAN+rVV10 single point with independent-particle optics (15 atoms, 108 k-points, 1 k-point for the optics, 28 empty bands): 45 s on 4 vCPUs (AMD EPYC).", "Together these used 32 vCPU-minutes."]}}